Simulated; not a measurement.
{"formula": "C16H16Cl2O2Sn", "space_group": "Cc", "property": "band gap under pressure", "method": {"name": "r²SCAN+rVV10, from cells of slightly less and more volume with the shape and atoms relaxed, at 0 K", "program": "dft", "known_error": "In our tests of r²SCAN on nine mostly stiff crystals without moments, the gap's dE/d ln V was on average 1.0 eV from the measured one and its dE/dP 7 meV per GPa, though a soft crystal's error per GPa can be many times that."}, "notes": ["Its molecules, chains or layers are only weakly bound to one another, so the modulus, and any slope per GPa, is rough.", "The slopes leave out spin–orbit coupling, which can change them.", "The remaining notes are on the crystal's structure and ground state.", "The gap in r²SCAN+rVV10 is typically 20 to 30% too narrow, by our tests."], "structure": {"cell": {"a": 12.336, "b": 11.811, "c": 11.208, "beta": 92.93}, "sites": [["Sn", "4a", -0.0011, 0.0446, -0.001], ["H", "4a", 0.0022, 0.4672, 0.7009], ["H", "4a", 0.1018, 0.1293, 0.6934], ["H", "4a", 0.1491, 0.1864, 0.4002], ["H", "4a", 0.1459, 0.266, 0.9851], ["H", "4a", 0.1463, 0.4373, 0.859], ["H", "4a", 0.1842, 0.4861, 0.5888], ["H", "4a", 0.2311, 0.0639, 0.9069], ["H", "4a", 0.2559, 0.3683, 0.538], ["H", "4a", 0.2827, 0.2108, 0.7389], ["H", "4a", 0.2927, 0.4282, 0.678], ["H", "4a", 0.3136, 0.4449, 0.9391], ["H", "4a", 0.3575, 0.3944, 0.0808], ["H", "4a", 0.3561, 0.1745, 0.1682], ["H", "4a", 0.3591, 0.3501, 0.2882], ["H", "4a", 0.4114, 0.019, 0.4537], ["H", "4a", 0.4376, 0.1575, 0.6181], ["C", "4a", 0.0029, 0.1948, 0.8944], ["C", "4a", 0.0026, 0.3909, 0.7545], ["C", "4a", 0.0258, 0.136, 0.2654], ["C", "4a", 0.0836, 0.2255, 0.3458], ["C", "4a", 0.0834, 0.2768, 0.9141], ["C", "4a", 0.0837, 0.3738, 0.8435], ["C", "4a", 0.1535, 0.0258, 0.5476], ["C", "4a", 0.1692, 0.1035, 0.6411], ["C", "4a", 0.2418, 0.0048, 0.9809], ["C", "4a", 0.2715, 0.1498, 0.6669], ["C", "4a", 0.2652, 0.4484, 0.5863], ["C", "4a", 0.3438, 0.0419, 0.5068], ["C", "4a", 0.3435, 0.4713, 0.0283], ["C", "4a", 0.3586, 0.1196, 0.5995], ["C", "4a", 0.4208, 0.189, 0.2359], ["C", "4a", 0.4221, 0.2872, 0.3046], ["O", "4a", 0.0131, 0.1596, 0.1566], ["O", "4a", 0.4962, 0.4532, 0.8136], ["Cl", "4a", 0.1406, 0.3365, 0.263], ["Cl", "4a", 0.4891, 0.2206, 0.9467]], "relaxed_in": "r²SCAN+rVV10", "starting_structure": "a measured one from the Crystallography Open Database"}, "values": {"gap_slope_with_pressure_meV_per_GPa": -93.5, "gap_slope_with_log_volume_eV": 1.09, "least_direct_gap_slope_with_log_volume_eV": 1.05, "hydrostatic_bulk_modulus_GPa": 11.7}, "ground_state": {"method": "r²SCAN+rVV10", "program": "dft", "energy_above_hull_meV_per_atom": 239, "band_gap_eV": 4.27, "band_gap_with_spin_orbit_eV": 4.27, "magnetic_order": "none"}, "notes_on_the_results": {"notes": ["With 2% less and more volume (steps of 0.02 in ln V), and the shape and atoms relaxed, the pressure changes by +0.26 and −0.21 GPa, which is a bulk modulus of 11.7 GPa. Each 1% of volume changes a by 0.56%, b by 0.24% and c by 0.21%, and the angles too.", "The r²SCAN+rVV10 gap changes by −23 meV when squeezed and by +21 meV when stretched, so dE/d ln V is 1.09 eV and dE/dP is −93.5 meV per GPa.", "The least direct gap changes by −22 meV when squeezed and by +20 meV when stretched, so its dE/d ln V is 1.05 eV and its dE/dP is −89.4 meV per GPa."]}, "run_times": {"this_property": ["r²SCAN+rVV10 relaxation in a fixed cell, 9 runs (74 atoms, 60 k-points): from 67 s (1 step) to 4.0 min (10 steps) on 16 vCPUs (AMD EPYC), summing to 22 min.", "r²SCAN+rVV10 single point with band energies, 3 runs (74 atoms, 16 k-points, bands at 28 k-points): 38 to 43 s each on 16 vCPUs (AMD EPYC), summing to 2.0 min.", "Together these used 6.3 vCPU-hours."]}}